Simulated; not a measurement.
{"formula": "LaMnAlGe2", "space_group": "I-4m2", "property": "magnetocrystalline anisotropy and orbital moments", "method": {"name": "r²SCAN with spin–orbit coupling, in the projected form, by second variation, summed by tetrahedra", "program": "dft", "known_error": "On 20 ferromagnetic metals in our tests, given their measured structures and orders, it had the measured easy direction for 16 and the anisotropy constant within a factor of two for 10, but another order can reverse its sign. r²SCAN has no unique form for spins that can tilt. On 60 random magnets with small cells, in the DFT code but with smearing, older PAW data and coarser k-meshes, the spin–orbit part in its multicollinear form, which we trust less, differed from the projected form's by a median of 21%, and had the other sign for 6. In the projected form, second variation came within 10% of self-consistent runs for 56 of the 58 of those that had both."}, "notes": ["The anisotropy is for 0 K, and includes the dipolar energy. We haven't tested the orbital moments against measurements.", "The remaining notes are on the crystal's structure and ground state.", "r²SCAN can give a metal moments that are too large, or that the real one lacks, and can choose the wrong order."], "structure": {"cell": {"a": 4.149, "c": 11.517}, "sites": [["La", "2a", 0, 0, 0], ["Mn", "2c", 0, 0.5, 0.25], ["Al", "2d", 0, 0.5, 0.75], ["Ge", "4e", 0, 0, 0.3835]], "relaxed_in": "r²SCAN", "starting_structure": "a calculated one from the Alexandria database"}, "values": {"anisotropy_constant_MJ_per_m3": -0.088, "anisotropy_energy_meV_per_magnetic_atom": -0.054, "easy_plane_at_right_angles_to": "c", "direction_is_clear_of_the_k_point_error": true, "orbital_moments_μB": {"spins along c": {"Mn": 0.021, "Ge": 0.002}, "spins along a": {"Mn": 0.021, "Ge": 0.001}}}, "ground_state": {"method": "r²SCAN", "program": "dft", "energy_above_hull_meV_per_atom": 0, "magnetic_order": "antiferromagnetic"}, "notes_on_the_results": {"notes": ["In the calculated order, spins are parallel out to 5.87 Å, and opposed in all of the Mn–Mn pairs at 6.46 Å and in none at 8.30 Å. The real crystal's pattern can be another.", "Spin–orbit coupling is added to the collinear state by second variation. In r²SCAN the spin moments within atomic spheres are Mn ±3.71, Al ±0.04 μB.", "The spins lie in the plane at right angles to c. Along c they cost 0.054 meV per magnetic atom more, so K = −0.088 MJ/m³, to within about 0.039 from the k-points and how they are summed.", "In meV per magnetic atom, the energy along a less that along c is made of +0.061 from spin–orbit coupling in second variation with smearing, −0.049 from removing the smearing and −0.067 from the dipolar fields between the atoms (without a sample's shape). Half the change in each element's spin–orbit energy is La +0.005, Mn −0.002, Al +0.001, Ge +0.060. That splits what two elements cause together equally between them, and would add up to the first part if second order were exact. The shares leave out what removing the smearing adds, so they are at best a rough guide to which element causes the anisotropy.", "Orbital moments are means over a site's atoms, projected on orthogonalised (Löwdin) atomic orbitals, in second variation, and positive where parallel to the atom's spin.", "The dipolar part is summed over the spin density of the run without spin–orbit coupling. It leaves out each atom's field on itself, taking an atom to be all the points that lie nearest to it.", "In its projected form, r²SCAN sees the spin density only along the direction that is being tested, so a tilt of the spins away from that direction has no exchange field.", "The finest k-mesh has 1,600 points. The directions' energies are summed on it by tetrahedra, which have no smearing but converge more slowly with the k-mesh. The density, the spin and orbital moments and the elements' shares have a Gaussian smearing of 0.1 eV. The PAW data and the cutoff, of 528 eV, are the defaults of the DFT code."]}, "run_times": {"this_property": ["r²SCAN single point (10 atoms, 200 k-points, spin-polarised): 15 s on 4 vCPUs (Intel Xeon).", "NumPy and SciPy, dipolar sum over the spin density: 3 s on 4 vCPUs (Intel Xeon).", "r²SCAN single point with force-theorem magnetic anisotropy, continued from the converged state (10 atoms, 200 k-points, 1,600-point k-mesh for the non-self-consistent bands, spin-polarised): 2.8 min on 4 vCPUs (Intel Xeon).", "Together these used 12 vCPU-minutes."]}}